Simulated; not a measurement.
{"formula": "KSmP2S6", "space_group": "P2_1", "property": "orbital make-up of the electronic states", "method": {"name": "r²SCAN, with Löwdin's projections of the states", "program": "our DFT code", "known_error": "In our tests on 61 crystals, our DFT code and VASP agreed within 0.05 eV on a centre and 1 point on a share nine times in ten, but another choice of orbitals often changes a share by 10 to 60% of itself, and typically moves a centre by 0.1 eV, or by 0.3 for an early metal's d and 0.7 for a metal's p."}, "notes": ["Our DFT code projects the states on free atoms' orbitals, made orthogonal by Löwdin's method, and our own script averages over energy, so counts and shares are approximate.", "A shell's centre is the mean energy of the middle 80% of its filled states, over all its element's atoms, and its marks are the means around their 10% and 90% points. Its count includes its share of the bonds, so a formally empty shell has one too.", "Energies are from the valence-band top, and states are counted down to −17 eV. A shell may have gaps between its marks, so its centre is a mean and needn't be a level. Weight in a distant band can pull a mark far out, and the centre too.", "The shares of the highest filled and the lowest empty state are means over any states that are degenerate with them. Those within 0.3 eV can differ, since a flatter band nearby can outweigh that state.", "The rest of the states lies in shells that aren't named, such as most elements' outer s, or in no orbital, as between the atoms. Most metals' empty p shells aren't projected on, so their neighbours' counts and shares take in part of that weight.", "The d shell of Sm is wide enough to take in part of the neighbours' states, so its weight in the filled states can be too high.", "The remaining notes are on the crystal's structure and ground state.", "Sm is calculated as trivalent, with its 4f electrons held in the core, so their moment and levels are left out. Its PAW file is pslibrary's, regenerated with an added f projector that was set by agreement with VASP.", "Sm's empty 4f level may really lie below the conduction band, and narrow the gap.", "The gap in r²SCAN is usually too narrow, unless a real 4f level lies inside it."], "structure": {"cell": {"a": 6.544, "b": 7.438, "c": 10.055, "beta": 92.9}, "sites": [["K", "2a", 0.1908, 0, 0.5008], ["Sm", "2a", 0.2866, 0.2254, 0.9972], ["P", "2a", 0.1729, 0.714, 0.8298], ["P", "2a", 0.3002, 0.4917, 0.7098], ["S", "2a", 0.0953, 0.2999, 0.2512], ["S", "2a", 0.0974, 0.2919, 0.7318], ["S", "2a", 0.1344, 0.5992, 0.0124], ["S", "2a", 0.3322, 0.5789, 0.5268], ["S", "2a", 0.3986, 0.9059, 0.8344], ["S", "2a", 0.4445, 0.923, 0.1728]], "relaxed_in": "r²SCAN", "starting_structure": "a calculated one from the Open Quantum Materials Database"}, "values": {"filled_shells": {"K 3p": {"electrons_per_atom": 6.0, "centre_eV": -12.42, "lower_mark_eV": -12.7, "upper_mark_eV": -12.1}, "Sm 5d": {"electrons_per_atom": 1.7, "centre_eV": null, "lower_mark_eV": null, "upper_mark_eV": -0.6}, "P 3p": {"electrons_per_atom": 2.9, "centre_eV": null, "lower_mark_eV": null, "upper_mark_eV": -2.5}, "S 3p": {"electrons_per_atom": 4.6, "centre_eV": -1.99, "lower_mark_eV": -5.3, "upper_mark_eV": -0.3}}, "shares_within_0.3_eV_of_the_valence_band_top_percent": {"S 3p": 91, "P 3p": 2, "Sm 5d": 2, "the rest": 4}, "shares_within_0.3_eV_of_the_conduction_band_bottom_percent": {"Sm 5d": 54, "S 3p": 19, "P 3p": 8, "the rest": 19}, "shares_of_the_highest_filled_state_percent": {"S 3p": 90, "P 3p": 4, "Sm 5d": 2, "the rest": 4}, "shares_of_the_lowest_empty_state_percent": {"Sm 5d": 52, "S 3p": 20, "P 3p": 9, "the rest": 19}}, "ground_state": {"method": "r²SCAN", "program": "our DFT code", "energy_above_hull_meV_per_atom": 0, "magnetic_order_without_4f_moments": "none"}, "notes_on_the_results": {"notes": ["Part of Sm 5d lies far down, among the s bands, which pull its lower mark down to −11.1 eV, and can pull its centre too, which comes out at −3.01 eV, so neither is given as a value.", "Part of P 3p lies far down, among the s bands, which pull its lower mark down to −12.7 eV, and can pull its centre too, which comes out at −6.81 eV, so neither is given as a value.", "The highest energy at which K 3p holds most of the states is −12.31 eV, with no empty range between that and the next filled states."]}, "run_times": {"this_property": ["Our DFT code, r²SCAN single point with density of states (20 atoms, 48 k-points, 432-point k-mesh for the density of states): 95 s on 16 vCPUs (AMD EPYC)."]}}